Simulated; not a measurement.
{"formula": "InN", "crystal": "InN", "space_group": "P6_3mc", "property": "how much a point defect lowers the lattice thermal conductivity", "of": {"defect": "a vacancy on N's site", "site": "2b (0.3333, 0.6667, 0.3772)", "charge": 3, "unpaired_electrons": 0, "masses_amu": {"N": 14.0}, "1e20_per_cm3_as_percent_of_the_atoms": 0.16}, "series": ["Defects on N's site in InN, at a charge of +3, as scatterers of heat", "A vacancy on N's site in InN, at each charge, as a scatterer of heat", "A vacancy on N's site in different crystals, at a charge of +3, as a scatterer of heat"], "method": {"programs": "VASP 6.6.1 for the forces, phono3py 4.13 for three-phonon scattering and the Boltzmann equation, FourPhonon 1.3 for four-phonon scattering, and our own scripts for the sum over the three lowest branches, isotope scattering (by Tamura's formula), relaxations, force constants and T-matrix", "steps": ["The defect was relaxed in r²SCAN from only 3 starting structures, which ended within 0.01 eV of each other, and the lowest was kept, so a lower structure may have been missed. Its charge and spin were chosen to give a closed shell, and we haven't checked that this charge is the stable one at any Fermi level.", "It was relaxed in r²SCAN in supercells of 72 and 192 sites, and from r²SCAN's structure in HSE06 and in PBEsol in 72, each at that method's own lattice constants, in a uniform background charge. Since one k-point can distort a defect in the small supercell, r²SCAN relaxed it there with 3 symmetric ones, and the force that one alone then leaves was taken out of the other two methods' relaxations. Its distances and stretching constants are given for the large supercell in r²SCAN, and for the small one in the other two.", "In each of those, force constants were calculated for the first neighbours of the vacant site, and for any far-moved or spin-bearing atoms and their neighbours, by moves of ±0.02 Å, with symmetry used for equivalent atoms. In r²SCAN's small supercell that was done for the nearest 17 atoms, out to about the second neighbours, and every method takes the outer ones' part from there. HSE06 and PBEsol take the change from the small supercell to the large one from r²SCAN. Further out, to about 10 Å, the change in the force constants comes from the defect's strain and the pure crystal's third-order constants.", "Each phonon's rate of scattering is the T-matrix's, which holds to all orders for one defect in an endless crystal (after Mingo and others, 2010). It's averaged over the defect's orientations, multiplied by the concentration, and added to the phonon's other rates. A rate that is given for a frequency is a weighted mean over the phonons within about 12% of it, each scaled to it as the fourth power (or within about 20% and as the square, for the pure crystal's). So near a sharp resonance it can be far from the rate at that very frequency. Mass and bonds interfere, so their separate parts don't add up to the whole. A resonance here is a frequency at which one scattering channel's phase shift rises through an odd multiple of π/2, where that channel scatters as strongly as it can. It may be sharp or very broad, and is counted only if the shift goes on by at least 0.1π before it falls back. The shifts are found with the crystal's spectrum smoothed over about 0.2% of its highest frequency, so a resonance that needs a sharper feature of that spectrum, such as a flat band's edge, isn't counted. In 200 tests on coarser grids of frequencies and wavevectors, 96% gave the same result within 3%. In the others the lowest resonance moved by up to 60%, or was found on only one grid.", "The pure crystal was relaxed in each method, at 0 K and with no thermal expansion. HSE06's was relaxed in r²SCAN with the hybrid's change in the forces and stress added, as found in a supercell of 72 atoms.", "Its harmonic force constants come from moving each atom by ±0.02 Å, in r²SCAN in a supercell of 192 atoms. HSE06's and PBEsol's are those, plus the method's own difference from r²SCAN in 72 atoms. Each supercell has one k-point, away from Γ, and a cutoff of 420 eV. The dipoles' long-range part has VASP's Born charges in PBEsol, and the electronic permittivity in HSE06 from our DFT code. It's multiplied by 1.08 in HSE06 and 0.89 in PBEsol, as fitted to their distant force constants.", "Its third- and fourth-order constants were fitted to the forces in small, randomly shaken supercells, in r²SCAN and in PBEsol. HSE06 has no fit of its own. It takes r²SCAN's, with the third order multiplied by 1.02, the ratio of the two methods' cubic forces in one shaken supercell.", "The conductivity is the lattice's alone, with three-phonon, four-phonon and natural isotope scattering, and is a mean over directions unless one is named. Relaxation times were summed over a mesh of 10,625 wavevectors, except in the three lowest branches, which our own script summed over 6,000 distinct ones that crowd towards Γ. There the three- and four-phonon rates are interpolated, with the three-phonon ones near Γ calculated on meshes two and four times as fine. For longer waves than were calculated, both are taken to fall as the square of the frequency. What the full solution of the Boltzmann equation adds to the relaxation times' result was taken from a mesh of 2,025 wavevectors, and the tunnelling between branches was added."], "known_error": "This method missed our pass mark against measurements at 300 K. For 11 impurities that give few free carriers, r²SCAN's added thermal resistivity is typically off by a factor of 1.6, either way, where the mark was 1.5. The worst three are off by 2.5 to 3, and the conductivity itself typically by 22%. Of 21 pairs of their samples that differ clearly, 15 are in the right order. A twelfth impurity gave no result. It's much worse for dopants that give free carriers. For five in Si, 3C-SiC and GaN, the measured added resistivity is typically four times r²SCAN's, and can be far more, probably because the carriers' own scattering is left out. So these values aren't those of a crystal with that many free carriers. The change in the force constants is cut off beyond the nearest atoms, in every method alike. Against r²SCAN's own forces for a frozen sound wave, on ten dopants, that put the bonds' part of the scattering off by about 10% in the middle of the acoustic band, and by a typical factor of 1.5 (2.7 at worst) at the lowest frequencies tested, either way. Against published calculations of 12 defects, r²SCAN's added resistivity is within 40% for nine. For three shallow dopants it's about two to four times smaller than theirs, which we haven't explained."}, "results": {"r²SCAN": {"mean_conductivity_at_300_K_without_free_carriers_W_per_m_K": {"pure": 114, "1e17 per cm³": 113, "1e18 per cm³": 108, "1e19 per cm³": 83.9, "1e20 per cm³": 36.8, "1e21 per cm³": 10.8}, "defects_per_cm3_that_lower_it_by": {"a tenth": 2.5e+18, "half": 3.7e+19}, "with_1e20_defects_per_cm3": {"fall_at_300_K_percent": 68, "added_thermal_resistivity_at_300_K_m_K_per_kW": 18, "other_conductivities_W_per_m_K": {"across c, at 300 K": {"pure": 111, "with_defects": 36.1}, "along c, at 300 K": {"pure": 120, "with_defects": 38.3}, "at 200 K": {"pure": 196, "with_defects": 47.0}, "at 400 K": {"pure": 78.2, "with_defects": 30.7}, "at 600 K": {"pure": 46.4, "with_defects": 23.1}, "with boundaries that limit free paths to 20 nm, at 300 K": {"pure": 12.7, "with_defects": 8.34}, "with boundaries that limit free paths to 100 nm, at 300 K": {"pure": 35.3, "with_defects": 16.0}, "with boundaries that limit free paths to 1000 nm, at 300 K": {"pure": 80.0, "with_defects": 25.6}}, "below_which_half_of_the_heat_is_carried_by_relaxation_times_at_300_K": {"frequency_THz": {"pure": 2.7}, "free_path_nm": {"pure": 260}}, "mean_scattering_rates_of_phonons_at_300_K_per_ns": {"0.5 THz": {"by_the_defects": 0.097, "in_the_pure_crystal": 1.4}, "1 THz": {"by_the_defects": 1.8, "in_the_pure_crystal": 3.0}, "1.5 THz": {"by_the_defects": 18, "in_the_pure_crystal": 5.3}, "2 THz": {"by_the_defects": 100, "in_the_pure_crystal": 11}, "3 THz": {"by_the_defects": 91, "in_the_pure_crystal": 38}, "4 THz": {"by_the_defects": 68, "in_the_pure_crystal": 25}}}, "lowest_resonance": {"frequency_THz": 1.8}, "the_neighbours_of_the_empty_site": [{"to": "3 In", "distance_Å": 2.55}, {"to": "1 In", "distance_Å": 2.66}], "N's_neighbours_in_the_pure_crystal": [{"to": "3 In", "distance_Å": 2.16, "stretching_constant_eV_per_Å2": 7.0}, {"to": "1 In", "distance_Å": 2.17, "stretching_constant_eV_per_Å2": 6.5}]}, "HSE06": {"mean_conductivity_at_300_K_without_free_carriers_W_per_m_K": {"pure": 128, "1e17 per cm³": 127, "1e18 per cm³": 122, "1e19 per cm³": 94.0, "1e20 per cm³": 40.9, "1e21 per cm³": 12.3}, "defects_per_cm3_that_lower_it_by": {"a tenth": 2.5e+18, "half": 3.6e+19}, "with_1e20_defects_per_cm3": {"fall_at_300_K_percent": 68, "added_thermal_resistivity_at_300_K_m_K_per_kW": 17, "other_conductivities_W_per_m_K": {"across c, at 300 K": {"pure": 126, "with_defects": 40.3}, "along c, at 300 K": {"pure": 132, "with_defects": 42.0}, "at 200 K": {"pure": 221, "with_defects": 52.6}, "at 400 K": {"pure": 87.6, "with_defects": 34.0}, "at 600 K": {"pure": 52.0, "with_defects": 25.6}, "with boundaries that limit free paths to 20 nm, at 300 K": {"pure": 13.3, "with_defects": 8.59}, "with boundaries that limit free paths to 100 nm, at 300 K": {"pure": 37.6, "with_defects": 16.5}, "with boundaries that limit free paths to 1000 nm, at 300 K": {"pure": 87.7, "with_defects": 27.0}}, "below_which_half_of_the_heat_is_carried_by_relaxation_times_at_300_K": {"frequency_THz": {"pure": 2.8}, "free_path_nm": {"pure": 280}}, "mean_scattering_rates_of_phonons_at_300_K_per_ns": {"0.5 THz": {"by_the_defects": 0.081, "in_the_pure_crystal": 1.1}, "1 THz": {"by_the_defects": 1.5, "in_the_pure_crystal": 2.6}, "1.5 THz": {"by_the_defects": 11, "in_the_pure_crystal": 4.8}, "2 THz": {"by_the_defects": 95, "in_the_pure_crystal": 9.6}, "3 THz": {"by_the_defects": 99, "in_the_pure_crystal": 38}, "4 THz": {"by_the_defects": 76, "in_the_pure_crystal": 25}}}, "lowest_resonance": {"frequency_THz": 1.9}, "the_neighbours_of_the_empty_site": [{"to": "3 In", "distance_Å": 2.54}, {"to": "1 In", "distance_Å": 2.65}], "N's_neighbours_in_the_pure_crystal": [{"to": "4 In", "distance_Å": 2.16, "stretching_constant_eV_per_Å2": 6.9}]}, "PBEsol": {"mean_conductivity_at_300_K_without_free_carriers_W_per_m_K": {"pure": 109, "1e17 per cm³": 108, "1e18 per cm³": 103, "1e19 per cm³": 80.1, "1e20 per cm³": 35.4, "1e21 per cm³": 10.4}, "defects_per_cm3_that_lower_it_by": {"a tenth": 2.4e+18, "half": 3.7e+19}, "with_1e20_defects_per_cm3": {"fall_at_300_K_percent": 67, "added_thermal_resistivity_at_300_K_m_K_per_kW": 19, "other_conductivities_W_per_m_K": {"across c, at 300 K": {"pure": 106, "with_defects": 34.7}, "along c, at 300 K": {"pure": 115, "with_defects": 36.9}, "at 200 K": {"pure": 188, "with_defects": 45.3}, "at 400 K": {"pure": 74.4, "with_defects": 29.4}, "at 600 K": {"pure": 43.9, "with_defects": 22.0}, "with boundaries that limit free paths to 20 nm, at 300 K": {"pure": 12.3, "with_defects": 8.08}, "with boundaries that limit free paths to 100 nm, at 300 K": {"pure": 33.9, "with_defects": 15.5}, "with boundaries that limit free paths to 1000 nm, at 300 K": {"pure": 76.4, "with_defects": 24.8}}, "below_which_half_of_the_heat_is_carried_by_relaxation_times_at_300_K": {"frequency_THz": {"pure": 2.6}, "free_path_nm": {"pure": 280}}, "mean_scattering_rates_of_phonons_at_300_K_per_ns": {"0.5 THz": {"by_the_defects": 0.11, "in_the_pure_crystal": 1.4}, "1 THz": {"by_the_defects": 2.0, "in_the_pure_crystal": 3.1}, "1.5 THz": {"by_the_defects": 24, "in_the_pure_crystal": 5.5}, "2 THz": {"by_the_defects": 120, "in_the_pure_crystal": 11}, "3 THz": {"by_the_defects": 86, "in_the_pure_crystal": 37}, "4 THz": {"by_the_defects": 62, "in_the_pure_crystal": 23}}}, "lowest_resonance": {"frequency_THz": 1.7}, "the_neighbours_of_the_empty_site": [{"to": "3 In", "distance_Å": 2.51}, {"to": "1 In", "distance_Å": 2.61}], "N's_neighbours_in_the_pure_crystal": [{"to": "4 In", "distance_Å": 2.16, "stretching_constant_eV_per_Å2": 6.8}]}}, "agreement": "At 300 K, 1e20 of these defects per cm³ lower the mean conductivity by 68% in r²SCAN, 68% in HSE06 and 67% in PBEsol. So the methods agree closely on the added resistivity, whose largest value is 1.14 times the smallest. The lowest resonance is at 1.8 THz in r²SCAN, 1.9 THz in HSE06 and 1.7 THz in PBEsol.", "structure": {"host": {"cell_in_Å": {"r²SCAN": {"a": 3.552, "c": 5.729}, "HSE06": {"a": 3.541, "c": 5.712}, "PBEsol": {"a": 3.538, "c": 5.716}}, "sites_in_r²SCAN": [["In", "2b", 0.3333, 0.6667, -0.0022], ["N", "2b", 0.3333, 0.6667, 0.3772]], "starting_structure": "a measured one from the Crystallography Open Database"}, "nearby_atoms_in_r²SCAN_in_Å_from_the_empty_site_with_x_along_a_and_y_in_the_plane_of_a_and_b": [["In", 2.09, -1.21, 0.81], ["In", 0.0, 2.42, 0.81], ["In", -2.09, -1.21, 0.81], ["In", 0.0, 0.0, -2.67], ["N", 1.78, -1.03, 2.88], ["N", 0.0, 2.06, 2.88], ["N", -1.78, -1.03, 2.88], ["N", 1.81, -1.04, -2.87], ["N", 0.0, 2.09, -2.87], ["N", -1.8, -1.04, -2.87], ["N", 3.56, 0.02, -0.02], ["N", 1.8, 3.08, -0.02], ["N", -1.8, 3.08, -0.02], ["N", 1.76, -3.1, -0.02], ["N", -3.57, 0.02, -0.02], ["N", -1.76, -3.1, -0.02], ["In", 0.0, 0.0, 3.58]]}, "notes": {"on all the methods": ["These values are for this defect alone, spread at random, with no clusters or precipitates. The higher concentrations may be far more than the crystal can dissolve.", "A charged defect comes with free carriers or with other defects that balance its charge, and their own scattering is left out, as is any heat that carriers conduct. For a shallow dopant, the free carriers can scatter more than the dopant does.", "The charge's pull on the ions is included only within the supercell. In 16 tests in r²SCAN, carrying it on to 11 Å by Coulomb's law typically raised the added resistivity by about 10% (from −4 to +21%), so it's probably a little low here, unless other charges screen that pull. The rates at the lowest frequencies typically rose by half, and at most nearly threefold, while some others fell. In 56 more tests it moved the lowest resonance by over 10% in about a tenth, and at most by a factor of two.", "Spin–orbit coupling is left out.", "In r²SCAN, the added resistivity at 1e20 per cm³ changes by 2.3% without the finest mesh of wavevectors, by relaxation times, and by 1.4% if the second neighbours' own force constants come from the strain alone.", "The pure crystal's band gap closes, or nearly so, at Γ in PBEsol. The supercells' k-points avoid Γ, and have a gap.", "The pure crystal's own force constants and scattering rates were calculated once beforehand, in 780 core-hours, which the runs below leave out.", "VASP prints its BRMIX warning once in a charged cell's first, rough run, since that starts from neutral atoms' density. That one is harmless."]}, "run_times": ["r²SCAN relaxation in VASP, 10 runs (71 to 191 atoms): 601 to 2,871 s each on 32 vCPUs (AMD EPYC, Intel Xeon).", "r²SCAN relaxation in VASP (71 atoms): 191 s on 16 vCPUs (AMD EPYC).", "r²SCAN force constants in VASP, 2 runs (71 atoms): 1,863 to 2,354 s each on 16 vCPUs (AMD EPYC).", "the change in the force constants, and the supercell's stability, 4 runs: 1 to 2 s each on 4 vCPUs (AMD EPYC, Intel Xeon).", "r²SCAN force constants in VASP, 5 runs (191 atoms): 3,677 to 7,430 s each on 32 vCPUs (AMD EPYC, Intel Xeon).", "the T-matrix, and the Boltzmann equation in phono3py, 3 runs: 177 to 224 s each on 16 vCPUs (AMD EPYC, Intel Xeon).", "the scattering's phase shifts, for any resonances, 3 runs: 81 to 87 s each on 16 vCPUs (AMD EPYC).", "HSE06 relaxation in VASP (71 atoms): 1,050 s on 32 vCPUs (AMD EPYC).", "HSE06 force constants in VASP, 5 runs (71 atoms): 1,882 to 2,377 s each on 32 vCPUs (AMD EPYC, Intel Xeon).", "PBEsol relaxation in VASP (71 atoms): 235 s on 16 vCPUs (AMD EPYC).", "PBEsol force constants in VASP (71 atoms): 1,515 s on 16 vCPUs (AMD EPYC)."]}